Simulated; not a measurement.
{"formula": "ZnF2", "space_group": "P4_2/mnm", "property": "the elastic constants, and the bulk, shear and Young's moduli, in HSE06", "method": {"name": "small strains in HSE06, starting from the crystal as relaxed in HSE06", "program": "dft", "run_in": "HSE06", "as_run": ["The DFT code strained the relaxed crystal in HSE06. Its stresses are corrected for a coarse k-mesh by runs of r²SCAN."], "in_general": "The crystal is relaxed in HSE06, with D3 dispersion if its ground state is in HSE06+D3 or has layers, chains or molecules, and strained slightly along each independent direction, in its magnetic order. Each cell's atoms are relaxed on a coarse k-mesh, and r²SCAN's change of stress on a fine one corrects for that, except in magnetic, correlated or nearly gapless insulators. The moduli are Hill's means at 0 K. The DFT code relaxes the crystal and each strained cell's atoms, and gives the stresses. Our own scripts combine them and fit the constants."}, "notes": ["The DFT code strained the relaxed crystal in HSE06. Its stresses are corrected for a coarse k-mesh by runs of r²SCAN."], "values": {"bulk_modulus_in_HSE06_in_GPa": 108, "shear_modulus_in_HSE06_in_GPa": 39, "Young's_modulus_in_HSE06_in_GPa": 103}, "structure": {"cell": {"a": 4.74, "c": 3.143}, "sites": [["Zn", "2a", 0, 0, 0], ["F", "4f", 0.3041, 0.3041, 0]], "relaxed_in": "HSE06", "starting_structure": "a measured one from the Crystallography Open Database"}, "notes_on_the_results": {"notes": ["Elastic constants in GPa (atoms relaxed under strains of about 1%, x along a and y in the plane of a and b): C₁₁ = 126, C₁₂ = 91.6, C₁₃ = 88.7, C₃₃ = 199, C₄₄ = 37.2, C₆₆ = 81.2.", "A polycrystal, by Hill's mean: bulk modulus 108 GPa, shear modulus 38.6 GPa, Young's modulus 103 GPa, Poisson's ratio 0.34.", "Held at the hybrid's lattice and not its own, and with its atoms relaxed, r²SCAN gives a bulk modulus of 106 GPa and a shear modulus of 37.9 GPa."]}, "run_times": {"this_calculation": ["r²SCAN relaxation in a fixed cell for the elastic constants, 5 runs (6 atoms, 250 k-points): from 8 s (3 steps) to 13 s (5 steps) on 4 vCPUs, summing to 49 s.", "HSE06 relaxation in a fixed cell for the elastic constants, 4 runs (6 atoms, 54 k-points): from 6 s to 16 s (both of those: 1 step) on 16 vCPUs, summing to 37 s.", "r²SCAN single point for the elastic constants, 8 runs (6 atoms): from 2 s (54 k-points) to 10 s (250 k-points) on 4 vCPUs (Intel Xeon), summing to 51 s.", "Together these used 17 vCPU-minutes."]}}